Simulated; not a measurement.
{"formula": "C18H36N8O8S2", "space_group": "P-1", "property": "band gap", "method": {"name": "HSE06, without phonons or spin–orbit coupling, but for the values that name the coupling", "program": "dft"}, "notes": ["Coordinates of k are in the reciprocal axes of the conventional cell."], "structure": {"cell": {"a": 5.275, "b": 10.332, "c": 11.717, "alpha": 73.23, "beta": 87.79, "gamma": 88.4}, "sites": [["C", "2i", 0.0232, 0.748, 0.0717], ["C", "2i", 0.0699, 0.5961, 0.1115], ["C", "2i", 0.0969, 0.737, 0.4026], ["C", "2i", 0.129, 0.626, 0.7653], ["C", "2i", 0.161, 0.4738, 0.818], ["C", "2i", 0.2272, 0.8305, 0.9917], ["C", "2i", 0.298, 0.9391, 0.2607], ["C", "2i", 0.346, 0.8342, 0.6269], ["C", "2i", 0.3642, 0.6858, 0.6919], ["H", "1a", 0, 0, 0], ["H", "1f", 0.5, 0, 0.5], ["H", "2i", -0.0024, 0.786, 0.1497], ["H", "2i", -0.0189, 0.9363, 0.3626], ["H", "2i", 0.0361, 0.3519, 0.2914], ["H", "2i", 0.113, 0.5597, 0.034], ["H", "2i", 0.0937, 0.6738, 0.8367], ["H", "2i", 0.1097, 0.1144, 0.2475], ["H", "2i", 0.1563, 0.2277, 0.9749], ["H", "2i", 0.1436, 0.3905, 0.4849], ["H", "2i", 0.2052, 0.4296, 0.7447], ["H", "2i", 0.237, 0.5728, 0.1666], ["H", "2i", 0.236, 0.2206, 0.5126], ["H", "2i", 0.3261, 0.4518, 0.8752], ["H", "2i", 0.3881, 0.1261, 0.1518], ["H", "2i", 0.4137, 0.6319, 0.626], ["H", "2i", 0.3914, 0.0696, 0.8436], ["H", "2i", 0.5041, 0.7735, 0.2586], ["H", "2i", 0.4728, 0.3277, 0.25], ["O", "2i", 0.1777, 0.9077, 0.6534], ["O", "2i", 0.1939, 0.9612, 0.9615], ["O", "2i", 0.4136, 0.7765, 0.9562], ["O", "2i", 0.4834, 0.1208, 0.4564], ["N", "2i", 0.1069, 0.2914, 0.5254], ["N", "2i", 0.1199, 0.8726, 0.3439], ["N", "2i", 0.264, 0.0709, 0.2173], ["N", "2i", 0.4922, 0.8761, 0.2246], ["S", "2i", 0.303, 0.6141, 0.3892]], "relaxed_in": "r²SCAN+rVV10", "starting_structure": "a measured one from the Crystallography Open Database"}, "values": {"band_gap_eV": 4.39, "gap_type": "indirect, but nearly direct", "valence_top_at": "zone-boundary point k = (0.5, 0, 0.5)", "conduction_bottom_at": "zone-boundary point k = (0.5, 0.5, 0)", "least_direct_gap_eV": 4.41, "least_direct_gap_at": "zone-boundary point k = (0.5, 0.5, 0.5)", "band_gap_with_spin_orbit_eV": 4.39}, "ground_state": {"method": "r²SCAN+rVV10", "program": "dft", "energy_above_hull_meV_per_atom": 99, "band_gap_eV": 3.56, "magnetic_order": "none"}, "notes_on_the_results": {"notes": ["Spin–orbit coupling doesn't change the gap in r²SCAN on this structure, and so is taken not to change HSE06's.", "The remaining notes are on the crystal's structure and ground state.", "Its volume ends 7% smaller than in the measured structure from which it began. The calculation leaves out thermal and zero-point expansion."], "on_the_method": {"known_error": "In our tests on crystals other than halides to which it gave 4 to 6 eV, HSE06 missed 14 measured band gaps by 0.4 eV on average, nearly always too narrow, and 28 edges of absorption by as much, either way."}}, "run_times": {"this_property": ["HSE06 single point with band energies (72 atoms, 12 k-points, bands at 7 k-points): 46 s on 32 vCPUs (AMD EPYC).", "r²SCAN single point, 2 runs (72 atoms): 9 s (16 k-points) and 26 s (72 k-points) on 16 vCPUs (AMD EPYC).", "r²SCAN single point with band energies, 3 runs (72 atoms, 16 k-points): from 12 s (bands at 15 k-points) to 28 s (bands at 86 k-points) on 16 vCPUs (AMD EPYC), summing to 66 s.", "r²SCAN+SOC single point with band energies (72 atoms, 16 k-points, with a search for the band edges over many further k-points): 47 s on 16 vCPUs (AMD EPYC).", "Together these used 64 vCPU-minutes.", "Of these, the runs added for a study of the band edges with spin–orbit coupling (methods run: r²SCAN, r²SCAN+SOC) used 39 vCPU-minutes.", "A calculation may also rest on runs that weren't added for it."]}}